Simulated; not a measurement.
{"series": "Reductive elimination of H–vinyl from MH2(vinyl), in the gas", "what_changes": "the central atom, M", "about": "These values are gathered from the members' own records, and the series may have further members that aren't given here. A pair of members is compared in the methods that have both. The methods disagree on it if two put it in opposite orders, each by more than any stated margin, and it's otherwise too close to tell if one is within that margin. Signs are counted likewise. A percentage is null where the mean size is within the margin. Agreement between methods doesn't show that they're right.", "quantities": [{"quantity": "the reaction's enthalpy at 298 K, in kJ/mol", "methods_and_checks": ["Single points, in Gaussian bases, on PBE0-D3(BJ) structures, with shared vibrational and spin–orbit terms. CCSD(T) is in a triple-zeta basis, with MP2's correction to quadruple zeta. A member may never have been made. The check that follows covers only the members that are marked as within it. On 16 measured enthalpies of reductive elimination (of H2, CH4, SiH4 or a halogen, mostly from groups 13 and 14), ωB97M-V is off by a mean of 11 kJ/mol (3.7%), and passes the marks that were set beforehand."], "members": [{"member": "BH2(vinyl)", "note": "The DFT code warned of BH in r²SCAN-D4 (unstable start), so that method's value is less sure.", "ωB97M-V": 375.7, "PBE0-D3(BJ)": 398.2, "r²SCAN-D4": 397.7, "ωB97M(2)": 380.8, "CCSD(T)": 356.2}, {"member": "AlH2(vinyl)", "ωB97M-V": 120.2, "PBE0-D3(BJ)": 128.5, "r²SCAN-D4": 144.1, "ωB97M(2)": 122.0, "CCSD(T)": 119.7}, {"member": "GaH2(vinyl)", "ωB97M-V": 55.4, "PBE0-D3(BJ)": 64.1, "r²SCAN-D4": 75.2, "ωB97M(2)": 63.1, "CCSD(T)": 55.5}, {"member": "InH2(vinyl)", "ωB97M-V": -8.8, "PBE0-D3(BJ)": -10.7, "r²SCAN-D4": -5.6, "ωB97M(2)": -11.7, "CCSD(T)": -22.8}, {"member": "PH2(vinyl)", "note": "In ωB97M-V, the saddle is a mixture of spins (⟨S²⟩ is 0.49, against 0.00 for a pure singlet), and its energy isn't corrected for that.", "ωB97M-V": 207.0, "PBE0-D3(BJ)": 200.8, "r²SCAN-D4": 193.8, "ωB97M(2)": 201.4, "CCSD(T)": 191.4}, {"member": "AsH2(vinyl)", "note": "In ωB97M-V, the saddle is a mixture of spins (⟨S²⟩ is 0.34, against 0.00 for a pure singlet), and its energy isn't corrected for that.", "ωB97M-V": 124.2, "PBE0-D3(BJ)": 131.6, "r²SCAN-D4": 127.9, "ωB97M(2)": 132.6, "CCSD(T)": 124.4}, {"member": "SbH2(vinyl)", "ωB97M-V": 66.3, "PBE0-D3(BJ)": 71.3, "r²SCAN-D4": 65.2, "ωB97M(2)": 71.9, "CCSD(T)": 65.7}, {"member": "BiH2(vinyl)", "note": "BiH has a degenerate ground state, whose spin–orbit lowering (about 30 kJ/mol to first order) is treated only roughly, and may be missed in part or wholly. Every method shares that error.", "ωB97M-V": -24.6, "PBE0-D3(BJ)": -17.6, "r²SCAN-D4": -24.3, "ωB97M(2)": -21.0, "CCSD(T)": -22.9}], "agreement": {"margin": 4.0, "all methods": {"on_each_member's_sign": {"agree": 8, "disagree": 0}, "on_each_pair's_order": {"agree": 25, "disagree": 2, "too_close_to_tell": 1}}, "PBE0-D3(BJ) against ωB97M-V": {"on_each_member's_sign": {"agree": 8, "disagree": 0}, "on_each_pair's_order": {"agree": 27, "disagree": 0, "too_close_to_tell": 1}, "mean_difference": 6.35, "mean_absolute_difference_as_percent_of_the_mean_size": 6.8, "mean_absolute_difference_in_changes_between_members_as_percent_of_their_mean_size": 6.4}, "r²SCAN-D4 against ωB97M-V": {"on_each_member's_sign": {"agree": 8, "disagree": 0}, "on_each_pair's_order": {"agree": 26, "disagree": 1, "too_close_to_tell": 1}, "mean_difference": 7.33, "mean_absolute_difference_as_percent_of_the_mean_size": 8.9, "mean_absolute_difference_in_changes_between_members_as_percent_of_their_mean_size": 10.5}, "ωB97M(2) against ωB97M-V": {"on_each_member's_sign": {"agree": 8, "disagree": 0}, "on_each_pair's_order": {"agree": 27, "disagree": 0, "too_close_to_tell": 1}, "mean_difference": 2.96, "mean_absolute_difference_as_percent_of_the_mean_size": 4.1, "mean_absolute_difference_in_changes_between_members_as_percent_of_their_mean_size": 4.0}, "CCSD(T) against ωB97M-V": {"on_each_member's_sign": {"agree": 8, "disagree": 0}, "on_each_pair's_order": {"agree": 26, "disagree": 0, "too_close_to_tell": 2}, "mean_difference": -6.02, "mean_absolute_difference_as_percent_of_the_mean_size": 5.3, "mean_absolute_difference_in_changes_between_members_as_percent_of_their_mean_size": 6.5}}}, {"quantity": "the saddle point's enthalpy over the separate reactants at 298 K, in kJ/mol", "methods_and_checks": ["Single points, in Gaussian bases, on PBE0-D3(BJ) structures, with shared vibrational and spin–orbit terms. CCSD(T) is in a triple-zeta basis, with MP2's correction to quadruple zeta. A member may never have been made. The check that follows covers only the members that are marked as within it. A check on 9 measured activation energies (of β-hydride elimination from alkyls of B, Al and Ga, and of the decay of SiH4, Si2H6 and GeH4) missed its marks, as only 5 gave a saddle in PBE0. With ωB97M-V added for such saddles, 9 of the same cases give one, and ωB97M-V is off by a mean of 10 kJ/mol (6.3%), and most on Si2H6, whose saddle lies under its products. Its changes between like molecules are 83% off, and too few are clear for a verdict."], "members": [{"member": "BH2(vinyl)", "note": "In enthalpy the saddle lies below the separate products, so parting those takes more than this barrier. The DFT code warned of BH in r²SCAN-D4 (unstable start), so that method's value is less sure.", "ωB97M-V": 230.5, "PBE0-D3(BJ)": 219.1, "r²SCAN-D4": 218.6, "ωB97M(2)": 240.9, "CCSD(T)": 248.0}, {"member": "AlH2(vinyl)", "note": "PBE0-D3(BJ) gave no saddle here that could be followed down to both sides, so for this barrier the structures and vibrations of the saddle and the reactants are ωB97M-V's.", "ωB97M-V": 278.8, "PBE0-D3(BJ)": 259.2, "r²SCAN-D4": 252.7, "ωB97M(2)": 286.0, "CCSD(T)": 278.0}, {"member": "GaH2(vinyl)", "ωB97M-V": 260.0, "PBE0-D3(BJ)": 245.4, "r²SCAN-D4": 235.0, "ωB97M(2)": 264.5, "CCSD(T)": 253.3}, {"member": "InH2(vinyl)", "ωB97M-V": 232.3, "PBE0-D3(BJ)": 212.7, "r²SCAN-D4": 199.9, "ωB97M(2)": 230.4, "CCSD(T)": 217.4}, {"member": "PH2(vinyl)", "note": "The saddle is a singlet, and leads to products of that spin or to their complex. Reaching the triplet product needs a change of spin, and a saddle in that spin may lie lower. In ωB97M-V, the saddle is a mixture of spins (⟨S²⟩ is 0.49, against 0.00 for a pure singlet), and its energy isn't corrected for that.", "ωB97M-V": 221.2, "PBE0-D3(BJ)": 194.8, "r²SCAN-D4": 184.0, "ωB97M(2)": 225.9, "CCSD(T)": 203.7}, {"member": "AsH2(vinyl)", "note": "The saddle is a singlet, and leads to products of that spin or to their complex. Reaching the triplet product needs a change of spin, and a saddle in that spin may lie lower. In ωB97M-V, the saddle is a mixture of spins (⟨S²⟩ is 0.34, against 0.00 for a pure singlet), and its energy isn't corrected for that.", "ωB97M-V": 182.0, "PBE0-D3(BJ)": 160.8, "r²SCAN-D4": 151.6, "ωB97M(2)": 187.2, "CCSD(T)": 168.2}, {"member": "SbH2(vinyl)", "note": "The saddle is a singlet, and leads to products of that spin or to their complex. Reaching the triplet product needs a change of spin, and a saddle in that spin may lie lower.", "ωB97M-V": 148.6, "PBE0-D3(BJ)": 129.6, "r²SCAN-D4": 120.9, "ωB97M(2)": 146.8, "CCSD(T)": 139.2}, {"member": "BiH2(vinyl)", "note": "The saddle is a singlet, and leads to products of that spin or to their complex. Reaching the triplet product needs a change of spin, and a saddle in that spin may lie lower. BiH has a degenerate ground state, whose spin–orbit lowering (about 30 kJ/mol to first order) is treated only roughly, and may be missed in part or wholly. Every method shares that error.", "ωB97M-V": 123.6, "PBE0-D3(BJ)": 107.4, "r²SCAN-D4": 101.6, "ωB97M(2)": 121.0, "CCSD(T)": 115.5}], "agreement": {"margin": 4.0, "all methods": {"on_each_member's_sign": {"agree": 8, "disagree": 0}, "on_each_pair's_order": {"agree": 27, "disagree": 0, "too_close_to_tell": 1}}, "PBE0-D3(BJ) against ωB97M-V": {"on_each_member's_sign": {"agree": 8, "disagree": 0}, "on_each_pair's_order": {"agree": 27, "disagree": 0, "too_close_to_tell": 1}, "mean_difference": -18.5, "mean_absolute_difference_as_percent_of_the_mean_size": 8.8, "mean_absolute_difference_in_changes_between_members_as_percent_of_their_mean_size": 8.3}, "r²SCAN-D4 against ωB97M-V": {"on_each_member's_sign": {"agree": 8, "disagree": 0}, "on_each_pair's_order": {"agree": 27, "disagree": 0, "too_close_to_tell": 1}, "mean_difference": -26.6, "mean_absolute_difference_as_percent_of_the_mean_size": 12.7, "mean_absolute_difference_in_changes_between_members_as_percent_of_their_mean_size": 13.7}, "ωB97M(2) against ωB97M-V": {"on_each_member's_sign": {"agree": 8, "disagree": 0}, "on_each_pair's_order": {"agree": 27, "disagree": 0, "too_close_to_tell": 1}, "mean_difference": 3.21, "mean_absolute_difference_as_percent_of_the_mean_size": 2.3, "mean_absolute_difference_in_changes_between_members_as_percent_of_their_mean_size": 8.7}, "CCSD(T) against ωB97M-V": {"on_each_member's_sign": {"agree": 8, "disagree": 0}, "on_each_pair's_order": {"agree": 27, "disagree": 0, "too_close_to_tell": 1}, "mean_difference": -6.71, "mean_absolute_difference_as_percent_of_the_mean_size": 5.3, "mean_absolute_difference_in_changes_between_members_as_percent_of_their_mean_size": 18.7}}}]}